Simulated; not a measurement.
{"formula": "MnV2O4", "space_group": "Fd-3m", "property": "the elastic constants, and the bulk, shear and Young's moduli", "method": {"name": "small strains, starting from the crystal as relaxed in rev-vdW-DF2", "program": "VASP 6.6.1", "run_in": "rev-vdW-DF2", "as_run": ["VASP strained the relaxed crystal, in rev-vdW-DF2."], "in_general": "The cell is strained slightly along each independent direction, its atoms are relaxed, and the elastic constants are read from the stresses, in the ground state's own method and magnetic order. The moduli are Hill's means for a dense polycrystal at 0 K. They say how a perfect crystal gives at first, and nothing of when it yields or breaks. Our DFT code, VASP or ABINIT gives the forces and stresses, and our own scripts fit the constants to them. Outside our DFT code they also relax the atoms, and they correct VASP's stress for its cutoff.", "caveats": ["The ground state's runs didn't search the filling of the open d or f shell, so a state of lower energy, perhaps with a gap, may have been missed."]}, "notes": ["VASP strained the relaxed crystal, in rev-vdW-DF2."], "caution": "Some of these results are doubtful; see the notes after them.", "structure": {"origin_choice": 2, "cell": {"a": 8.41}, "sites": [["Mn", "8a", 0.125, 0.125, 0.125], ["V", "16d", 0.5, 0.5, 0.5], ["O", "32e", 0.2606, 0.2606, 0.2606]], "relaxed_in": "rev-vdW-DF2", "starting_structure": "a measured one from the Crystallography Open Database"}, "values": {"bulk_modulus_in_GPa": 171, "shear_modulus_in_GPa": 43, "Young's_modulus_in_GPa": 119}, "notes_on_the_results": {"notes": ["Elastic constants in GPa (atoms relaxed under strains of about 2%, averaged over magnetic domains): C₁₁ = 226, C₁₂ = 144, C₄₄ = 44.6.", "A polycrystal, by Hill's mean: bulk modulus 171 GPa, shear modulus 43.0 GPa, Young's modulus 119 GPa, Poisson's ratio 0.38.", "A strain moves atoms by up to 0.07 Å, so a constant may depend on the strain's size."]}, "run_times": {"this_calculation": ["The learned potential PET-OMat, finite-difference Hessian to precondition DFT's relaxation, 5 runs (14 atoms): 10 to 11 s each on 4 vCPUs (Intel Xeon), summing to 51 s.", "VASP, rev-vdW-DF2 relaxation in a fixed cell for the elastic constants, 5 runs (14 atoms, 10×10×10 k-mesh, spin-polarised): from 23 min (3 steps) to 3.9 h (8 steps) on 16 vCPUs, summing to 9.9 h.", "VASP, rev-vdW-DF2 single point for the elastic constants (14 atoms, 10×10×10 k-mesh, spin-polarised): 10 min on 16 vCPUs (Intel Xeon).", "Together these used 161 vCPU-hours."]}}